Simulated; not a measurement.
{"material": "amorphous Sb₃₈Se₅₇S₅", "family": "infrared chalcogenide glasses", "design": {"base": "Se", "second": "S", "second_percent": 5, "third": "Sb", "third_percent": 38, "fourth": null, "fourth_percent": 0}, "nominal_atomic_percent": {"S": 5.0, "Sb": 38.0, "Se": 57.0}, "method": "One cell of this glass. A learned potential (a NEP) made a melt of about 100 atoms at 1400 K. The DFT code then cooled it on r²SCAN+rVV10's own forces, from 1200 to 300 K at 14 K/ps under 0.3 GPa, at Γ, with large-core PAW datasets, a cutoff of 300 eV, a smearing of 0.15 eV, steps of 7 fs and a loose convergence of the electrons. It then relaxed the atoms and the volume at 0 K, with its usual datasets. One cell's values scatter about the glass's. The load was chosen to bring six trial glasses near their measured densities when a learned potential cooled them. So fast a quench leaves more disorder than a real glass has, and the composition may really crystallise or unmix. The DFT code calculated the cells in r²SCAN+rVV10 at Γ, without spin. A cell counts as relaxed if no force is over 0.15 eV/Å. A learned potential proposes how the ions follow a strain or a field, and directions in which it slides are pinned. That can leave one cell's modulus a fifth too high. The moduli are Voigt's averages, an upper bound. Neighbours are counted within 0.4 Å of the sum of their covalent radii but not across four-membered rings, and their means are over the atoms. The mean bond length averages each kind of bond's median. The formation energy is from the elements' crystals, in the same build and at the same cutoff but on their own k-meshes, with no correction. The electrons' responses are plain r²SCAN's. ε∞ and the Born charges are by perturbation theory, on a shifted 2×2×2 mesh. The spectrum is the DFT code's, of independent electrons on a 2×2×2 mesh, with the empty bands raised by HSE06's shift. Tauc's line is fitted where α is 100,000 to 400,000 per cm. The index is at 1550 nm, from that spectrum alone. The index leaves out the defects' absorption, below the Tauc gap or under 0.25 eV in r²SCAN. From that cut up to the foot of the range of Tauc's fit, or to 0.2 eV above the cut if that is higher, ε₂ is capped by a curve of Tauc's form, (1 − cut/E)², which is scaled to meet the spectrum there, so that ε₂ falls to zero with no step. That shape is a choice. The cut, and the share of ε₂ that the cap keeps, are the whole glass's. A nearly gapless cell's index can be a fifth from the others'. In plain r²SCAN this cell's gap is 1.27 eV at Γ, but 1.16 eV on the spectrum's mesh, so a gap at Γ overstates its band gap.", "check_against_measurements": "None of these values has been checked against measurements.", "atoms_in_the_cell": {"S": 5, "Sb": 38, "Se": 57}, "density_g_per_cm3": 4.955, "youngs_modulus_gpa": null, "mean_coordination": 2.46, "mean_bond_length_angstrom": 2.601, "formation_energy_ev_per_atom": -0.172, "static_dielectric_constant": 19.802, "refractive_index": 3.033, "tauc_gap_ev": 1.498, "bulk_modulus_gpa": null, "shear_modulus_gpa": null, "electronic_dielectric_constant": 9.19, "hse06_gap_between_levels_at_gamma_ev": 1.657, "failures": [], "structure_relaxed_by_dft": {"cubic_cell_side_angstrom": 14.601, "positions_angstrom": {"S": [[0.825, 1.95, 7.708], [9.275, 6.893, 13.304], [8.094, 3.562, 9.23], [2.13, 10.587, 13.529], [3.661, 0.924, 11.151]], "Sb": [[5.847, 2.283, 9.437], [7.548, 5.399, 7.683], [2.647, 9.651, 1.175], [1.006, 3.266, 9.761], [9.097, 1.761, 5.634], [13.951, 5.42, 6.73], [11.756, 9.669, 12.661], [13.466, 14.034, 14.383], [7.864, 6.39, 0.686], [7.183, 5.387, 11.644], [4.894, 1.765, 13.071], [5.423, 1.976, 4.708], [11.189, 1.771, 8.998], [3.581, 8.96, 10.258], [4.582, 12.07, 7.927], [10.339, 2.164, 13.941], [14.159, 9.715, 3.734], [10.034, 8.85, 9.234], [4.299, 5.578, 0.938], [3.864, 12.904, 11.608], [7.681, 13.586, 12.933], [9.875, 9.267, 5.285], [6.274, 10.648, 2.843], [0.777, 13.993, 3.052], [10.416, 5.37, 4.902], [6.24, 7.713, 5.458], [2.365, 3.956, 3.682], [6.852, 13.9, 2.201], [11.03, 12.501, 9.77], [11.344, 6.015, 14.508], [1.208, 14.298, 8.645], [13.892, 9.309, 9.296], [0.329, 6.57, 1.47], [12.214, 0.056, 4.723], [1.854, 9.123, 6.535], [3.036, 5.226, 8.899], [14.248, 3.622, 14.064], [9.775, 9.73, 1.187]], "Se": [[4.603, 3.596, 7.551], [13.407, 11.167, 11.375], [3.701, 6.576, 13.107], [2.648, 3.589, 0.98], [4.12, 10.228, 12.642], [1.947, 5.813, 6.618], [11.024, 11.513, 14.413], [0.217, 6.211, 13.505], [5.404, 8.213, 3.059], [12.339, 1.569, 0.869], [10.057, 6.16, 7.362], [13.539, 0.685, 12.063], [12.974, 12.987, 2.786], [7.369, 1.483, 12.161], [6.312, 1.782, 2.269], [13.658, 4.854, 9.268], [4.351, 8.64, 7.109], [10.037, 11.064, 3.384], [3.598, 14.44, 7.671], [7.328, 10.411, 0.457], [7.82, 13.572, 4.605], [0.238, 12.707, 6.699], [13.453, 4.465, 1.787], [7.507, 9.88, 6.192], [1.326, 7.793, 10.485], [13.238, 7.846, 6.708], [5.974, 12.487, 10.177], [7.115, 7.097, 9.674], [9.8, 4.692, 1.492], [11.445, 2.607, 6.501], [1.189, 0.232, 0.563], [11.877, 4.104, 12.736], [5.906, 7.406, 12.897], [2.89, 1.558, 4.496], [9.132, 13.008, 7.992], [11.586, 10.675, 7.99], [0.424, 10.889, 1.578], [11.188, 0.446, 12.053], [14.209, 1.531, 4.023], [10.305, 1.233, 3.396], [3.975, 11.63, 2.174], [9.51, 10.22, 11.386], [4.905, 3.977, 11.273], [9.038, 7.345, 3.784], [8.813, 0.541, 8.904], [1.754, 8.332, 4.049], [2.494, 11.128, 9.272], [12.12, 7.649, 10.298], [12.551, 14.245, 8.459], [4.772, 4.734, 3.921], [6.45, 4.288, 0.129], [8.91, 14.213, 0.577], [8.191, 4.076, 4.756], [12.861, 7.902, 2.369], [2.056, 11.686, 5.603], [5.536, 13.797, 5.124], [5.228, 13.553, 13.86]]}}, "notes_on_the_results": {"why_null": "Values of youngs_modulus_gpa, bulk_modulus_gpa and shear_modulus_gpa that aren't known to be sound are left out."}, "run_times": ["melt and quench on a learned NEP in LAMMPS, and an anneal on PET-MAD-S 1.6, of which only 4 hot melts are used here, 6 runs (100 atoms): 806 to 1,089 s each on 4 vCPUs (AMD EPYC).", "r²SCAN+rVV10 dynamics in the DFT code, for one of a quench's four stages, 16 runs (100 atoms): 224 to 285 s each on one H100.", "r²SCAN+rVV10 relaxation, 4 runs (100 atoms): 141 to 199 s each on 8 vCPUs (AMD EPYC).", "r²SCAN optical spectrum and HSE06 levels in the DFT code, 4 runs (100 atoms): 205 to 445 s each on 16 vCPUs (Intel Xeon).", "r²SCAN+rVV10 elastic constants in the DFT code, with the ions' moves proposed by the learned potential PET-MAD-S 1.6, 4 runs (100 atoms): 188 to 621 s each on 16 vCPUs (AMD EPYC, Intel Xeon).", "r²SCAN response to a field in the DFT code, 4 runs (100 atoms): 22 to 25 s each on one H100.", "r²SCAN+rVV10 force constants in the DFT code, along moves proposed by the learned potential PET-MAD-S 1.6, 4 runs (100 atoms): 168 to 239 s each on 16 vCPUs (AMD EPYC, Intel Xeon)."]}